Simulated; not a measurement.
{"formula": "KCeVS4", "space_group": "P2_1/m", "property": "band gap", "method": {"name": "HSE06, without phonons or spin–orbit coupling", "program": "dft", "known_error": "In our tests on 44 magnetic insulators of 3d metals, HSE06 missed the measured gap, mostly an edge of absorption, by 0.7 eV on average, and was usually too wide."}, "notes": ["The least direct gap is taken within one spin.", "HSE06's band edges were sought on its k-mesh, at points where the ground state's bands lie at or near their edges, and where its own levels pointed to a narrower gap. So a place that symmetry doesn't fix is usually taken from those bands, and is only rough.", "HSE06 can open a false gap in a magnetic chalcogenide, pnictide or intermetallic compound of V, Cr, Fe, Co or Ni that is really a metal, or make a real gap far too wide: in one of our tests three times the measured one.", "Coordinates of k are in the reciprocal axes of the conventional cell.", "The remaining notes are on the crystal's structure and ground state.", "r²SCAN leaves the 4f electron of trivalent Ce at the Fermi level, which can make an insulator a metal. A partly filled 4f shell has several states in r²SCAN, and a calculation can end in one that is up to 0.1 eV per atom above the lowest.", "Without a U, r²SCAN+rVV10 can turn an insulating sulfide or selenide with moments into a metal, as r²SCAN did GaV₄S₈ in our tests, though most such metals had no gap in HSE06 either.", "r²SCAN+rVV10 can give a metal moments that are too large, or that the real one lacks, and can choose the wrong order."], "caution": "The crystal's structure or ground state is in some doubt; see the notes after the results.", "structure": {"cell": {"a": 6.697, "b": 6.431, "c": 8.618, "beta": 107.99}, "sites": [["K", "2e", 0.2216, 0.25, 0.4334], ["Ce", "2e", 0.2629, 0.25, 0.946], ["V", "2e", 0.7129, 0.25, 0.81], ["S", "2e", 0.9078, 0.25, 0.0689], ["S", "2e", 0.9167, 0.25, 0.6546], ["S", "4f", 0.4897, 0.5084, 0.7754]], "relaxed_in": "r²SCAN+rVV10", "starting_structure": "a calculated one from the Alexandria database"}, "values": {"band_gap_eV": 1.43, "gap_type": "indirect", "valence_top_at": "near k = (0.36, 0, 0.28)", "conduction_bottom_at": "Γ", "least_direct_gap_eV": 1.49, "least_direct_gap_at": "near k = (0.24, 0, −0.01)"}, "ground_state": {"method": "r²SCAN+rVV10", "program": "dft", "energy_above_hull_meV_per_atom": 78, "band_gap_eV": 0.0, "magnetic_order": "ferromagnetic", "kind_of_order_is_decided_in_this_method": false}, "notes_on_the_results": {"notes": ["Both edges belong to the majority spin.", "The structure was relaxed as a metal's, since r²SCAN+rVV10 leaves it no gap.", "The remaining notes are on the crystal's structure and ground state.", "The magnetic order is undecided, since the lowest states are too close to rank with confidence."]}, "run_times": {"this_property": ["HSE06 single point with band energies (14 atoms, 48 k-points, bands at 11 k-points, spin-polarised): 27 min on 16 vCPUs (Intel Xeon)."]}}